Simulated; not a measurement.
{"formula": "Cs5Nb2S4Br9", "space_group": "Immm", "property": "electronic permittivity and Born charges", "method": {"name": "HSE06 perturbation theory, with the ions held, on the structure from r²SCAN+rVV10", "program": "dft", "known_error": "In our tests of HSE06 on 19 crystals without moments, the electronic permittivity was typically 2% from the measured one, and at worst 35% too low."}, "notes": ["The indices and the reflectance, at normal incidence, hold well below the gap and above the vibrations, and the polarisability is by Clausius and Mossotti's relation. A single permittivity is a mean over directions, and the single index and the reflectance follow from the mean electronic permittivity. The principal indices are listed lowest first, and the birefringence is their spread.", "Tensors have x along a and y in the plane of a and b, and a Born tensor is that of the atom at its site's listed position, with a row for each direction of the field. An element's sites are numbered in the structure's order.", "The structure's stability wasn't tested in HSE06.", "The remaining notes are on the crystal's structure and ground state.", "The gap in r²SCAN+rVV10 is typically 20 to 30% too narrow, by our tests."], "structure": {"cell": {"a": 7.421, "b": 10.999, "c": 16.465}, "sites": [["Cs", "2a", 0, 0, 0], ["Cs", "8l", 0, 0.2754, 0.3409], ["Nb", "4j", 0.5, 0, 0.4122], ["S", "8n", 0.2389, 0.4085, 0], ["Br", "2b", 0, 0.5, 0.5], ["Br", "8l", 0, 0.2525, 0.1282], ["Br", "8m", 0.2547, 0, 0.2914]], "relaxed_in": "r²SCAN+rVV10", "starting_structure": "a calculated one from the Materials Project"}, "values": {"electronic_permittivity": 3.38, "refractive_index": 1.84, "principal_refractive_indices": [1.802, 1.822, 1.894], "birefringence": 0.092, "reflectance_below_the_gap": 0.087, "electronic_polarisability_Å3_per_formula_unit": 71.1, "electronic_permittivity_tensor": [[3.25, 0, 0], [0, 3.32, 0], [0, 0, 3.59]], "born_charges_e": [{"site": "Cs1", "mean": 1.4, "tensor": [[1.2, 0, 0], [0, 1.89, 0], [0, 0, 1.09]]}, {"site": "Cs2", "mean": 1.36, "tensor": [[1.36, 0, 0], [0, 1.33, -0.23], [0, -0.32, 1.38]]}, {"site": "Nb", "mean": 2.05, "tensor": [[1.79, 0, 0], [0, 2.19, 0], [0, 0, 2.16]]}, {"site": "S", "mean": -0.27, "tensor": [[-0.51, 0.83, 0], [0.32, -0.16, 0], [0, 0, -0.13]]}, {"site": "Br1", "mean": -1.3, "tensor": [[-1.22, 0, 0], [0, -1.41, 0], [0, 0, -1.28]]}, {"site": "Br2", "mean": -1.06, "tensor": [[-0.65, 0, 0], [0, -1.63, 0.3], [0, 0.41, -0.9]]}, {"site": "Br3", "mean": -1.08, "tensor": [[-1.08, 0, -0.54], [0, -0.76, 0], [-0.64, 0, -1.39]]}]}, "ground_state": {"method": "r²SCAN+rVV10", "program": "dft", "energy_above_hull_meV_per_atom": 0, "magnetic_order": "none"}, "run_times": {"this_property": ["HSE06 single point (20 atoms, 16 k-points): 25 s on 16 vCPUs (AMD EPYC).", "HSE06 DFPT permittivity and Born charges with their ground state (20 atoms, 16 k-points, further k-points of its own for the field's response): 2.3 min on 32 vCPUs (AMD EPYC).", "Together these used 79 vCPU-minutes."]}}